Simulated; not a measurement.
{"formula": "SrAgSF", "space_group": "P4/nmm", "property": "point defect", "of": {"defect": "Li on Sr's site"}, "method": {"name": "r²SCAN supercell at one k-point, searched from several starting structures in PBEsol, corrected for its size, and set against HSE06's band edges", "program": "VASP 6.6.1, with our DFT code for the band edges and the permittivity, and pydefect 0.10.1 for the correction", "known_error": "Twenty-four acceptors' levels were 0.26 eV from measured ones on average, and mostly too deep; formation energies were 0.5 eV off for Schottky and Frenkel pairs, nearly all in halides, and a like calculation of neutral oxygen vacancies was 0.8 eV off."}, "notes": ["Charges from +1 to −1 were calculated, in a supercell of 64 atoms whose images lie 11.5 Å apart. There, at one mean-value k-point, away from Γ, VASP relaxed seven defect structures with PBEsol, and then, with r²SCAN, the best at each charge that the defect held. A relaxation stops, often at its first step in the second functional, once it is predicted to gain under 4 meV more in the first or 8 meV in the second, and that gain is counted. One that runs out of steps may have up to 50 meV left. The size correction (after Kumagai and Oba) uses a static permittivity of 11 to 26 by axis.", "Only the nearest neighbours are listed, so longer bonds may be left out.", "The remaining notes are on the crystal's structure and ground state.", "r²SCAN puts Cu's and Ag's filled d levels too high, so such a compound's gap is typically 0.6 to 1.1 eV too narrow, and can close."], "caution": "Some of these results are doubtful; see the notes after them.", "values": {"host_band_gap_eV": 2.32, "stable_charges": [0, -1], "transition_levels": [{"charges": "0/-1", "above_valence_band_eV": 0.05, "below_conduction_band_eV": 2.27, "kind": "shallow acceptor"}], "formation_energy_with_fermi_level_at_valence_band_top_eV": {"0": 1.65, "-1": 1.7}, "formation_energy_with_fermi_level_in_mid_gap_eV": 0.54, "growth_for_these_energies": {"favours_the_defect": "most", "chemical_potentials_from_elements_at_0_K_eV": {"Li": -2.37, "Sr": -4.89}, "in_equilibrium_with": ["solid Ag₂S from the Materials Project", "solid AgS₂ (structure by analogy)", "solid LiF from the Materials Project"]}}, "structure": {"origin_choice": 2, "cell": {"a": 4.066, "c": 9.117}, "sites": [["Ag", "2a", 0.75, 0.25, 0], ["Sr", "2c", 0.25, 0.25, 0.345], ["S", "2c", 0.25, 0.25, 0.8067], ["F", "2b", 0.75, 0.25, 0.5]], "relaxed_in": "r²SCAN", "starting_structure": "a calculated one from the Materials Project"}, "ground_state": {"method": "r²SCAN", "program": "our DFT code", "energy_above_hull_meV_per_atom": 0, "magnetic_order": "none"}, "notes_on_the_results": {"notes": ["The perfect crystal gains by a distortion that a defect or a carrier set off in another calculation, so it is probably unstable at 0 K, and these numbers are for the undistorted form.", "Aligned by the mean electrostatic potential, HSE06's valence-band top lies 0.47 eV below r²SCAN's, and its conduction-band bottom 0.16 eV above r²SCAN's, whose gap is 1.69 eV with the supercell's settings. Unless it is said below, a deep level stays put while those edges move, so its depth changes by that edge's shift.", "The level (0/−1) is shallow: no deeper state of its hole was found by a search that began in PBEsol, and a hydrogen-like model with a calculated band mass of 1.4 free-electron masses binds it by roughly 0.049 eV.", "At a charge of −1, it has 4 F at 2.00 Å, where Sr had 4 F at 2.48 Å and 4 S at 3.19 Å (of which 4 S are now 3.90 Å away), and lies 1.1 Å off the site.", "F₂ is taken as no richer than at 1000 K and 1 bar, and all else is at 0 K. With the Fermi level less than 0.62 eV below the conduction-band bottom its energy is below zero, so it would form until it had pushed the Fermi level back.", "Another form of this crystal is 3 meV per atom lower, so this one may be unstable to a distortion that this supercell can't hold."]}, "run_times": {"this_property": ["Our DFT code, r²SCAN single point (8 atoms, 64 k-points): 5 s on 4 vCPUs (AMD EPYC).", "Our DFT code, HSE06 single point (8 atoms, 64 k-points): 16 s on 16 vCPUs (AMD EPYC).", "Our DFT code, r²SCAN single point with band energies (8 atoms, 128 k-points, bands at 4 k-points): 7 s on 4 vCPUs (AMD EPYC).", "Our DFT code, r²SCAN DFPT Γ-point phonons, permittivity and Born charges with their ground state (8 atoms, 100 k-points, further k-points of its own for the field's response): 27 s on 16 vCPUs (AMD EPYC).", "Our DFT code, r²SCAN DFPT Γ-point phonons with their ground state (8 atoms, 384 k-points): 41 s on 16 vCPUs (AMD EPYC).", "pydefect, finite-size charge corrections, 6 runs: 3 s each on 4 vCPUs (AMD EPYC), summing to 18 s.", "Its runs, timed or not, include those on the perfect crystal, and any on an element, but not those behind its hull of competing phases."]}}